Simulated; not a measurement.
{"formula": "Co6Sn4B", "space_group": "P6_3/mmc", "property": "relaxed structure and formation energy", "method": {"name": "r²SCAN", "program": "dft", "known_error": "On magnetic metals in our tests, it missed measured formation enthalpies by 0.08 eV per atom and volumes by 2% on average. Its competing phases and elements may have used any of our builds. Put on one zero, their energies agreed within 0.13 meV per atom in nine of ten, but about one magnetic run in fifty ended in another state."}, "notes": ["A learned potential took the relaxation's first steps, and DFT finished it. No distortion of lower symmetry was looked for, except any that an order of spins or orbitals brings, so the crystal may be unstable against one.", "The values with spin–orbit coupling rest on a further run, with no atom moved and the spins started along c. All the others leave it out.", "The hull is built from a list of measured and predicted phases of these elements, in the same method. Most of those were relaxed by a learned potential and then loosely by DFT, which in a few left the potential's cell as it was.", "In our tests the cohesive energies of 22 transition metals missed by 0.4 eV per atom on average, and a compound carries its elements' errors in proportion.", "The states at the Fermi level are averaged over about 0.1 eV.", "A label such as Sn1 counts that element's sites, in the structure's order.", "Our list of phases has no other structure of this formula, so none was compared.", "r²SCAN puts the magnetic metals Cr, Fe and Co too low in energy beside many of their compounds, so one that has been made can seem unstable, most of all where that element is among its competing phases. In our tests, the formation energies of CoSb, Co₂P, Zr₂Co, HfCo₂, FeGe, FeSi and Cr₃Si lay about 0.1 to 0.2 eV per atom above measured ones, but those of Pt's alloys with Cr or Fe (CrPt₃, FePt, FePt₃ and Fe₃Pt) lay about as far below. r²SCAN puts grey tin, the reference for Sn, about 0.1 eV per atom too far below white tin, the metal (against the real difference in Mehl et al., arXiv:2010.07168). So a metal's formation energy can be about 0.1 eV too high for each Sn atom, as our fit to measured intermetallics also finds, with a wide scatter. That changes its energy above the hull only where elemental Sn is a competing phase."], "caution": "Some of these results are doubtful; see the notes after them.", "structure": {"cell": {"a": 5.27, "c": 13.141}, "sites": [["Co", "12k", 0.1683, 0.3366, 0.0897], ["Sn", "2b", 0, 0, 0.25], ["Sn", "2c", "1/3", "2/3", 0.25], ["Sn", "4f", "1/3", "2/3", 0.579], ["B", "2a", 0, 0, 0]], "relaxed_in": "r²SCAN", "before_relaxation": {"source": "a guess, made by putting other elements into another crystal's structure, and relaxing or resizing it with learned potentials", "space_group": "P6_3/mmc", "cell": {"a": 5.267, "c": 13.109}, "sites": [["Co", "12k", 0.1685, 0.337, 0.0904], ["Sn", "2b", 0, 0, 0.25], ["Sn", "2c", "1/3", "2/3", 0.25], ["Sn", "4f", "1/3", "2/3", 0.5786], ["B", "2a", 0, 0, 0]]}}, "values": {"formation_energy_eV_per_atom": 0.018, "energy_above_hull_meV_per_atom": 71, "cohesive_energy_eV_per_atom": 4.31, "band_gap_eV": 0.0, "states_at_fermi_level_per_eV_per_atom": 0.37, "unenhanced_sommerfeld_coefficient_mJ_per_K2_per_mol_of_atoms": 0.86, "density_g_per_cm3": 8.82, "volume_Å3_per_atom": 14.37, "magnetic_order": "antiferromagnetic", "kind_of_order_is_decided_in_this_method": true, "net_moment_μB_per_formula_unit": 0.0, "formation_energy_with_spin_orbit_eV_per_atom": 0.02, "band_gap_with_spin_orbit_eV": 0.0, "states_at_fermi_level_with_spin_orbit_per_eV_per_atom": 0.37, "dimensions_of_bonding": 3, "is_polar": false, "nearest_neighbours_Å": {"Co–B": 1.94, "Co–Sn": 2.59}, "neighbours": {"Co": "1 B at 1.94 Å, 5 Sn at 2.59 to 2.68 Å and 6 Co (2 at 2.61, 2 at 2.66 and 2 at 2.81 Å)", "Sn1": "6 Co at 2.61 Å and 3 Sn at 3.04 Å", "Sn2": "6 Co at 2.59 Å and 3 Sn at 3.04 Å", "Sn3": "9 Co (6 at 2.64 and 3 at 2.68 Å)", "B": "6 Co at 1.94 Å [BCo₆ octahedron, angles 87 to 93°]"}, "lowest_mixture_of_other_formulas": [{"formula": "Co", "share_of_atoms": 0.455}, {"formula": "Sn", "share_of_atoms": 0.364}, {"formula": "CoB", "space_group": "Pnma", "share_of_atoms": 0.182, "formation_energy_eV_per_atom": -0.287, "structure_is_from": "the Materials Project"}], "energy_above_that_mixture_meV_per_atom": 71}, "notes_on_the_results": {"notes": ["The formation energy is relative to ferromagnetic fcc Co (lower in r²SCAN than its usual form), grey Sn and α-rhombohedral B.", "The relaxed crystal is itself among the listed phases, one built by analogy with a form of Rh₆Sn₄B.", "DFT often gives a metal weak moments that the real one lacks, so this one's may not be real."]}, "run_times": {"relaxation_and_ground_state": ["The learned potential PET-OMat, first guess at the structure, which DFT may not use (22 atoms): 8 s on 4 vCPUs (Intel Xeon).", "r²SCAN single point, 3 runs (22 atoms): from 22 s (192 k-points, light settings) to 48 s (50 k-points, spin-polarised) on 4 vCPUs (AMD EPYC), summing to 1.9 min.", "r²SCAN single point, 25 runs: from 15 s (22 atoms, 400 k-points) to 2.4 min (22 atoms, 400 k-points, spin-polarised) on 16 vCPUs (AMD EPYC), summing to 29 min.", "r²SCAN relaxation, 4 runs: from 14 s (22 atoms, 147 k-points, 6 steps) to 2.6 min (44 atoms, 60 k-points, spin-polarised, 7 steps) on 16 vCPUs (AMD EPYC), summing to 3.9 min.", "r²SCAN single point, 8 runs (spin-polarised, light settings): from 3.6 min (44 atoms, 96 k-points) to 12 min (22 atoms, 192 k-points) on 16 vCPUs (AMD EPYC), summing to 65 min.", "r²SCAN single point, 2 runs (22 atoms, 192 k-points, spin-polarised, light settings): 5.9 to 9.8 min each on 32 vCPUs.", "r²SCAN single point, with its SCF unconverged (22 atoms, 192 k-points, spin-polarised, light settings): 7.4 min on 16 vCPUs (AMD EPYC).", "r²SCAN relaxation, with its SCF unconverged, 4 runs (22 atoms, 147 k-points, spin-polarised): 7.2 to 7.9 min each on 16 vCPUs (AMD EPYC), summing to 30 min.", "r²SCAN relaxation, 4 runs (22 atoms, 147 k-points, spin-polarised, 5 steps): 20 to 21 min each on 32 vCPUs (AMD EPYC), summing to 82 min.", "r²SCAN single point with band energies (44 atoms, 200 k-points, bands at 88 k-points, spin-polarised): 4.5 min on 16 vCPUs (AMD EPYC).", "r²SCAN single point with density of states (44 atoms, 54 k-points, 432-point k-mesh for the density of states, spin-polarised): 2.6 min on 16 vCPUs (AMD EPYC).", "r²SCAN+SOC single point with density of states (44 atoms, 54 k-points, 432-point k-mesh for the density of states): 12 min on 16 vCPUs (AMD EPYC).", "Together these used 93 vCPU-hours."]}}